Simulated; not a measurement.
{"formula": "Sr2NdCu2NbO8", "space_group": "I4/mcm", "property": "surface energy and band edges", "of": {"face": "(1 1 2)", "termination": "half a plane of O, with Cu2O2 at 0.51 Å beneath it as cut"}, "method": {"name": "r²SCAN on a slab", "program": "our DFT code"}, "notes": ["The cut leaves half of one plane on each side, and a face that ends in a whole plane can have very different values.", "The cut breaks 16.7 Sr–O (2.73 to 2.79 Å), 4.2 Cu–O (1.94 Å), 4.2 Nd–O (2.47 to 2.49 Å) and 2.1 Nb–O (2.00 Å) bonds per nm², for the two new faces together.", "The slab is bare and stoichiometric. A learned potential (PET-OMat) chose its cut and starting positions, from which r²SCAN relaxed it, with its middle held.", "The remaining notes are on the crystal's structure and ground state.", "Nd is calculated as trivalent, with its 4f electrons held in the core, so their moment and levels are left out. Its PAW file is pslibrary's, regenerated with an added f projector that was set by agreement with VASP.", "r²SCAN can choose the wrong magnetic order, or give one to a crystal that really has none."], "caution": "Some of these results are doubtful; see the notes after them.", "structure": {"cell": {"a": 5.487, "c": 23.42}, "sites": [["Sr", "8g", 0, 0.5, 0.099], ["Nd", "4b", 0, 0.5, 0.25], ["Cu", "8f", 0, 0, 0.1779], ["Nb", "4c", 0, 0, 0], ["O", "8f", 0, 0, 0.0832], ["O", "8h", 0.1852, 0.6852, 0], ["O", "16l", 0.2484, 0.7484, 0.3162]], "relaxed_in": "r²SCAN", "starting_structure": "a calculated one from the Open Quantum Materials Database", "slab": {"atoms": 140, "thickness_A": 18.4, "surface_cell": {"a": 7.76, "b": 12.34, "gamma": 90.0}}}, "values": {"surface_energy_J_per_m2": null, "ionisation_energy_eV": null, "electron_affinity_eV": null}, "ground_state": {"method": "r²SCAN", "program": "our DFT code", "energy_above_hull_meV_per_atom": 0, "magnetic_order_without_4f_moments": "antiferromagnetic"}, "notes_on_the_results": {"notes": ["More than 3.5 Å below the face, neighbouring atoms move 0.5 Å against each other as the slab relaxes, so it may no longer be a piece of this crystal. So its figures are unreliable, and none is given as a value.", "The remaining notes are on the crystal's structure and ground state.", "Without a U, the gap in r²SCAN of a compound with moments on an open d shell can be several times too narrow."], "on_the_method": {"known_error": "None applies, since it gives no value."}}, "run_times": {"this_property": ["The learned potential PET-OMat, first guess at the structure, which DFT may not use (28 atoms): 9 s on 4 vCPUs (AMD EPYC).", "The learned potential PET-OMat, screening and relaxations of candidate slabs, 6 runs: from 89 s (at most 96 atoms, 1 face) to 5.4 min (at most 200 atoms, 6 faces) on 16 vCPUs, summing to 18 min.", "Our DFT code, r²SCAN relaxation in a fixed cell, 4 runs (6 k-points, spin-polarised, cell with vacuum): from 2.4 min (84 atoms, 7 steps) to 5.7 min (168 atoms, 7 steps) on 16 vCPUs (AMD EPYC), summing to 17 min.", "Our DFT code, r²SCAN single point, 20 runs (spin-polarised): from 33 s (28 atoms, 126 k-points) to 8.8 min (140 atoms, 12 k-points, cell with vacuum) on 16 vCPUs (AMD EPYC), summing to 71 min.", "Our DFT code, r²SCAN single point, 2 runs (140 atoms, spin-polarised, cell with vacuum): 12 min (35 k-points) and 23 min (40 k-points) on 32 vCPUs (Intel Xeon).", "Our DFT code, r²SCAN single point with band energies, 3 runs (spin-polarised): from 11 s (28 atoms, 64 k-points, bands at 1 k-point) to 13 min (168 atoms, 8 k-points, bands at 17 k-points, cell with vacuum) on 16 vCPUs (AMD EPYC), summing to 21 min.", "Our DFT code, r²SCAN single point with band energies (28 atoms, 25 k-points, bands at 1 k-point, spin-polarised): 16 s on 4 vCPUs (AMD EPYC).", "Our DFT code, HSE06 single point with band energies (28 atoms, 25 k-points, bands at 3 k-points, spin-polarised): 9.9 min on 16 vCPUs (AMD EPYC).", "Our DFT code, HSE06 single point (112 atoms, 3 k-points, spin-polarised, cell with vacuum): 5.0 h on 32 vCPUs (Intel Xeon).", "Together these used 215 vCPU-hours.", "These runs were for 6 cuts of its faces together."]}}